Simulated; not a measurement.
{"formula": "YAl2", "space_group": "Fd-3m", "property": "the elastic constants, and the bulk, shear and Young's moduli", "method": {"name": "small strains, starting from the crystal as relaxed in r²SCAN+D4", "program": "our DFT code", "run_in": "r²SCAN+D4", "as_run": ["Our DFT code strained the relaxed crystal, in r²SCAN+D4."], "in_general": "The cell is strained slightly along each independent direction, its atoms are relaxed, and the elastic constants are read from the stresses, in the ground state's own method and magnetic order. The moduli are Hill's means for a dense polycrystal at 0 K. They say how a perfect crystal gives at first, and nothing of when it yields or breaks. Our DFT code, VASP or ABINIT gives the forces and stresses, and our own scripts fit the constants to them. Outside our DFT code they also relax the atoms, and they correct VASP's stress for its cutoff."}, "notes": ["Our DFT code strained the relaxed crystal, in r²SCAN+D4."], "structure": {"origin_choice": 2, "cell": {"a": 7.831}, "sites": [["Y", "8a", 0.125, 0.125, 0.125], ["Al", "16d", 0.5, 0.5, 0.5]], "relaxed_in": "r²SCAN+D4", "starting_structure": "a calculated one from the Materials Project"}, "values": {"bulk_modulus_in_GPa": 87, "shear_modulus_in_GPa": 70, "Young's_modulus_in_GPa": 166}, "notes_on_the_results": {"notes": ["Elastic constants in GPa (atoms relaxed under strains of about 2%): C₁₁ = 194, C₁₂ = 34.1, C₄₄ = 64.5.", "A polycrystal, by Hill's mean: bulk modulus 87.3 GPa, shear modulus 70.2 GPa, Young's modulus 166 GPa, Poisson's ratio 0.18.", "A scan of these strained cells with the program dftd4 found no sharp step in D4."]}, "run_times": {"this_calculation": ["Our DFT code, r²SCAN+D4 relaxation in a fixed cell for the elastic constants, 3 runs (6 atoms, 12×12×12 k-mesh): from 6 s (1 step) to 32 s (3 steps) on 16 vCPUs (Intel Xeon), summing to 66 s.", "dftd4, D4 dispersion coefficients under strain (6 atoms): 1 s on 4 vCPUs (AMD EPYC).", "Together these used 18 vCPU-minutes."]}}